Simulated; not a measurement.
{"formula": "ScRhP", "space_group": "P-62m", "property": "orbital make-up of the electronic states", "method": {"name": "r²SCAN, with Löwdin's projections of the states", "program": "our DFT code", "known_error": "In our tests on 61 crystals, our DFT code and VASP agreed within 0.05 eV on a centre and 1 point on a share nine times in ten, but another choice of orbitals often changes a share by 10 to 60% of itself, and typically moves a centre by 0.1 eV, or by 0.3 for an early metal's d and 0.7 for a metal's p."}, "notes": ["Our DFT code projects the states on free atoms' orbitals, made orthogonal by Löwdin's method, and our own script averages over energy, so counts and shares are approximate.", "A shell's centre is the mean energy of the middle 80% of its filled states, over all its element's atoms, and its marks are the means around their 10% and 90% points. Its count includes its share of the bonds, so a formally empty shell has one too.", "Energies are from the Fermi level, and states are counted down to −12 eV, or −17 for Sc 3d and P 3p. A shell may have gaps between its marks, so its centre is a mean and needn't be a level. Weight in a distant band can pull a mark far out, and the centre too.", "Densities of states are of both spins, and are converged to about 5%, except beside narrow peaks and in dips. Those at the Fermi level are averaged over about 0.1 eV, so beside a steep edge they take in its tail.", "The rest of the states lies in shells that aren't named, such as most elements' outer s, or in no orbital, as between the atoms. Most metals' empty p shells aren't projected on, so their neighbours' counts and shares take in part of that weight.", "The d shell of Sc is wide enough to take in part of the neighbours' states, so its weight in the filled states and at the Fermi level can be too high."], "caution": "The crystal's structure or ground state is in some doubt; see the notes after the results.", "values": {"filled_shells": {"Sc 3d": {"electrons_per_atom": 2.0, "centre_eV": -2.86, "lower_mark_eV": -7.7, "upper_mark_eV": -0.4}, "Rh 4d": {"electrons_per_atom": 8.3, "centre_eV": -3.24, "lower_mark_eV": -5.7, "upper_mark_eV": -1.3}, "P 3p": {"electrons_per_atom": 3.8, "centre_eV": -4.68, "lower_mark_eV": -6.5, "upper_mark_eV": -1.6}}, "states_at_the_fermi_level_per_eV_per_atom": 0.62, "mean_states_per_eV_per_atom_in_ranges_from_the_fermi_level": {"−1.5 to 0 eV": 0.4, "−0.3 to 0 eV": 0.57, "0 to 0.3 eV": 0.73, "0 to 1.5 eV": 0.48}, "shares_at_the_fermi_level_percent": {"Rh 4d": 42, "Sc 3d": 36, "P 3p": 14, "the rest": 8}, "states_at_the_fermi_level_per_eV_per_atom_of_its_element": {"Sc 3d": 0.68, "Rh 4d": 0.78, "P 3p": 0.27}}, "structure": {"cell": {"a": 6.401, "c": 3.818}, "sites": [["Sc", "3f", 0.419, 0, 0], ["Rh", "3g", 0.7515, 0, 0.5], ["P", "1a", 0, 0, 0], ["P", "2d", "1/3", "2/3", 0.5]], "relaxed_in": "r²SCAN", "starting_structure": "a calculated one from the Alexandria database"}, "ground_state": {"method": "r²SCAN", "program": "our DFT code", "energy_above_hull_meV_per_atom": 7, "magnetic_order": "none"}, "notes_on_the_results": {"notes": ["Within 1.5 eV of the Fermi level the density of states, per eV and atom and averaged over about 0.1 eV, is highest (0.93) at the upper end of that range. Within 1.5 eV of the Fermi level it is lowest (0.17) at +0.80 eV.", "The remaining notes are on the crystal's structure and ground state.", "The crystal lies 7 meV per atom above another structure of this formula, one built by analogy with a form of ScCoP, in space group Pnma."]}, "run_times": {"this_property": ["Our DFT code, r²SCAN single point with density of states (9 atoms, 441 k-points, 2,448-point k-mesh for the density of states): 19 s on 16 vCPUs (AMD EPYC)."]}}